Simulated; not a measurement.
{"formula": "Fe2CoNi8", "space_group": "C2/m", "property": "plasma frequency and Fermi velocity", "method": {"name": "r²SCAN", "program": "The DFT code and BoltzTraP2 26.3.1", "known_error": "In our tests on 28 metals, its plasma frequencies missed the measured ones by 13% in the median and were mostly too high, most of all in the magnets Fe and FeSn, at 1.7 and 2.6 times the measured."}, "notes": ["The sums over the Fermi surface are at 300 K, without spin–orbit coupling. The plasma frequency is Drude's, unscreened. All electrons are taken to have one mean free path λ, which isn't calculated. Correlations that make electrons heavier are left out.", "These are the figures of the magnetic order that is given, and can change much with that order.", "The remaining notes are on the crystal's structure and ground state.", "r²SCAN puts the magnetic metals Cr, Fe and Co too low in energy beside many of their compounds, so one that has been made can seem unstable, most of all where that element is among its competing phases.", "r²SCAN can give a metal moments that are too large, or that the real one lacks, and can choose the wrong order."], "caution": "Some of these results are doubtful; see the notes after them.", "structure": {"cell": {"a": 12.636, "b": 3.495, "c": 5.56, "beta": 105.43}, "sites": [["Fe", "4i", 0.3644, 0, 0.819], ["Co", "2a", 0, 0, 0], ["Ni", "4i", 0.0898, 0, 0.4533], ["Ni", "4i", 0.1816, 0, 0.9059], ["Ni", "4i", 0.2723, 0, 0.3637], ["Ni", "4i", 0.4541, 0, 0.2727]], "relaxed_in": "r²SCAN", "starting_structure": "a calculated one from the Alexandria database"}, "values": {"plasma_frequency_eV": 5.75, "rms_fermi_velocity_1e5_m_per_s": 4.1, "resistivity_times_mean_free_path_1e-16_ohm_m2": 9.59, "lowest_plasma_frequency_eV": 5.58, "highest_plasma_frequency_eV": 5.86, "resistivity_times_mean_free_path_along_best_axis_1e-16_ohm_m2": 8.54, "resistivity_times_mean_free_path_along_worst_axis_1e-16_ohm_m2": 11.0, "spin_polarisation_of_current_percent": 79}, "ground_state": {"method": "r²SCAN", "program": "dft", "energy_above_hull_meV_per_atom": 33, "magnetic_order": "ferromagnetic"}, "notes_on_the_results": {"notes": ["The plasma frequency is 5.86 eV at 7° from a, 5.80 along b and 5.58 at 7° from the normal to the ab plane, with a root mean square of 5.75.", "The resistivity times λ is 8.54 × 10⁻¹⁶ Ω m² along b, 9.56 at 4° from a and 11.0 at 4° from the normal to the ab plane, with a harmonic mean of 9.59.", "The mean plasma frequency is 5.44 eV for the majority spin and 1.86 eV for the minority spin, which add in squares. In these sums the two spins have 0.14 and 0.67 states per eV and atom, with root-mean-square velocities of 9.29 and 1.46 × 10⁵ m/s. With one relaxation time, the current's spin polarisation is 79%, in favour of the majority spin.", "These figures aren't quite converged: between the two densest k-meshes that were used, the lowest, the middle and the highest plasma frequency differ by 0.23, 0.19 and 0.12 eV, and their root mean square by 3%.", "A check of the slopes at some points suggests that the interpolation makes the plasma frequency about 4% too low."]}, "run_times": {"this_property": ["r²SCAN single point with band energies, 60 runs (11 atoms, 800 k-points, spin-polarised): from 27 s (bands at 241 k-points) to 73 s (bands at 340 k-points) on 16 vCPUs, summing to 45 min.", "BoltzTraP2, band interpolation and Boltzmann transport, 3 runs (11 atoms): from 38 s (18 bands, 176 irreducible k-points) to 45 s (19 bands, 1,318 irreducible k-points) on 4 vCPUs (AMD EPYC), summing to 2.1 min.", "BoltzTraP2, band interpolation and Boltzmann transport, 2 runs (11 atoms, 19 bands): 81 s (3,958 irreducible k-points) and 8.6 min (12,564 irreducible k-points) on 32 vCPUs (AMD EPYC).", "Together these used 18 vCPU-hours."]}}